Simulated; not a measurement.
{"material": "amorphous Sc₀.₈Ti₀.₂O₀.₉₇N₀.₄₂ on SiGe", "family": "amorphous insulators on silicon, germanium and other cubic channels", "design": {"channel": "SiGe", "host": "Sc", "guest": "Ti", "share": 0.2, "nitrogen": 0.3}, "what": "one periodic stack of amorphous Sc₀.₈Ti₀.₂O₀.₉₇N₀.₄₂ and SiGe(001), with two interfaces", "formula": "Sc43Ti11Ge44N27O62Si44", "method": "A stack is periodic, with two abrupt interfaces on SiGe(001), and has no native oxide, interlayer, hydrogen or fixed charge. The insulator has just enough extra anions to take the electrons of the faces' cut bonds. The channel is an unstrained, ordered cell of eight atoms, and not a random alloy. The insulator was melted and quenched between the faces by the learned potential PET-MAD, with every mass set to 25 u, under restraints that keep the channel whole, its back bonds free of anions, the anions apart and the film unpolarised. Then r²SCAN relaxed it for up to about eight steps at one k-point, with the channel's inner planes held, and lined up the two sides by the potentials at their atoms. The insulator's edges are medians over 6 cells of the glass alone, which PET-MAD quenched and r²SCAN relaxed. They are from PBE0 with 1/ε∞ of exact exchange, in one snapshot of PET-MAD's zero-point and 300 K vibrations. The channel's edges are HSE06's at r²SCAN's lattice, with the valence edge raised as spin–orbit coupling raises r²SCAN's. The code is our DFT code, but for the channel's lattice and spin–orbit shift and the glass's ε∞, which are VASP's.", "check_against_measurements": {"summary": "This method failed its check, against internal photoemission from one group on 12 channels and photoemission from seven groups on silicon. Between channels, a change in the insulator's conduction edge over the channel's valence edge was 0.68 eV off (root mean square), where 0.5 was allowed and predicting no change gives 0.70. A change of insulator was 0.69 eV off for electrons, against 0.64, and 0.87 for holes, against 0.92. Without silica, both were about twice as far off as predicting no change. Against internal photoemission, the conduction edges of insulators other than silica lay 0.5 eV too low on silicon, on average, and 0.5 eV too high on germanium. Barriers for holes were 0.7 eV too high on average, and Al₂O₃'s and HfO₂'s on silicon 0.9 to 2.3 eV too high. Nine of the alloy channels weren't compared, SiGe among them. The channel's gap, which the barrier for electrons subtracts, is unchecked, as are the density, the permittivity and the bonds.", "properties": {}}, "caveats": ["The potential feels no long-range field, and it sets where the ions near the interface end up, and so the interface's dipole. Melting eight pairs again in r²SCAN moved their mean barriers by up to 0.7 eV, and the standard errors leave that out.", "A stack has a gap if r²SCAN gives it over 0.3 eV at its one k-point. The others are averaged in, and the mean is unsound if they are the majority.", "By our own rule, a cell is partly crystallised if its cations' strongest Bragg peak is over half a perfect crystal's. Glassy ones have 0.15 to 0.4 of it, and some lie between.", "The hybrid's gaps of these glasses can miss those of real films by about 2 eV either way. Silica's is 9.9 eV against a measured 8.9 (Afanas'ev and Stesmans, 2000)."], "this_stack": {"electron_barrier_ev": 1.535, "hole_barrier_ev": 1.428, "r2scan_gap_at_one_k_point_ev": 0.058}, "mean_of_all_stacks": {"electron_barrier_ev": 1.303, "hole_barrier_ev": 1.661, "percent_with_a_gap": 90.0}, "partly_crystallised": false, "strongest_bragg_peak_of_the_cations": 0.327, "mean_atom_of_the_channel_faces": {"bonds_to_insulator_anions": 1.812, "bonds_to_insulator_cations": 0.125, "bonds_along_the_face": 0.125, "share_with_under_four_bonds": 0.062}, "largest_force_left_ev_angstrom": 0.11, "quench_ps": 13.8, "structure_from_learned_potential": {"lattice_angstrom": [[11.106, 0.0, 0.0], [0.0, 11.106, 0.0], [0.0, 0.0, 30.748]], "sites_fractional": [["Si", 0.0407, 0.0435, 0.45], ["Ge", 0.2575, 0.248, 0.4415], ["Si", 0.0023, 0.4614, 0.4517], ["Ge", 0.2701, 0.7649, 0.4447], ["Si", 0.4852, 0.971, 0.4552], ["Ge", 0.7644, 0.2638, 0.4528], ["Si", 0.4578, 0.4379, 0.4661], ["Ge", 0.7604, 0.7562, 0.4522], ["Si", 0.1238, 0.3695, 0.3996], ["Ge", 0.3932, 0.114, 0.4054], ["Si", 0.1288, 0.8886, 0.4042], ["Ge", 0.3906, 0.6032, 0.4124], ["Si", 0.6114, 0.3734, 0.4119], ["Ge", 0.883, 0.1277, 0.4067], ["Si", 0.6219, 0.8694, 0.4081], ["Ge", 0.8917, 0.6202, 0.4115], ["Si", 1.0, 0.2465, 0.3584], ["Ge", 0.2538, 0.0056, 0.3592], ["Si", 0.0057, 0.7524, 0.3629], ["Ge", 0.2505, 0.5053, 0.3613], ["Si", 0.5077, 0.2496, 0.3619], ["Ge", 0.7473, 0.0, 0.3631], ["Si", 0.5015, 0.7421, 0.3633], ["Ge", 0.7441, 0.5023, 0.3655], ["Si", 0.1223, 0.125, 0.3161], ["Ge", 0.3778, 0.375, 0.3161], ["Si", 0.1223, 0.625, 0.3161], ["Ge", 0.3778, 0.875, 0.3161], ["Si", 0.6223, 0.125, 0.3161], ["Ge", 0.8778, 0.375, 0.3161], ["Si", 0.6223, 0.625, 0.3161], ["Ge", 0.8778, 0.875, 0.3161], ["Si", 0.0027, 0.0, 0.2709], ["Ge", 0.2472, 0.25, 0.2709], ["Si", 0.0027, 0.5, 0.2709], ["Ge", 0.2472, 0.75, 0.2709], ["Si", 0.5027, 0.0, 0.2709], ["Ge", 0.7472, 0.25, 0.2709], ["Si", 0.5027, 0.5, 0.2709], ["Ge", 0.7472, 0.75, 0.2709], ["Si", 0.1223, 0.375, 0.2257], ["Ge", 0.3778, 0.125, 0.2257], ["Si", 0.1223, 0.875, 0.2257], ["Ge", 0.3778, 0.625, 0.2257], ["Si", 0.6223, 0.375, 0.2257], ["Ge", 0.8778, 0.125, 0.2257], ["Si", 0.6223, 0.875, 0.2257], ["Ge", 0.8778, 0.625, 0.2257], ["Si", 0.0027, 0.25, 0.1806], ["Ge", 0.2472, 0.0, 0.1806], ["Si", 0.0027, 0.75, 0.1806], ["Ge", 0.2472, 0.5, 0.1806], ["Si", 0.5027, 0.25, 0.1806], ["Ge", 0.7472, 0.0, 0.1806], ["Si", 0.5027, 0.75, 0.1806], ["Ge", 0.7472, 0.5, 0.1806], ["Si", 0.1223, 0.125, 0.1354], ["Ge", 0.3778, 0.375, 0.1354], ["Si", 0.1223, 0.625, 0.1354], ["Ge", 0.3778, 0.875, 0.1354], ["Si", 0.6223, 0.125, 0.1354], ["Ge", 0.8778, 0.375, 0.1354], ["Si", 0.6223, 0.625, 0.1354], ["Ge", 0.8778, 0.875, 0.1354], ["Si", 0.0005, 0.0111, 0.0889], ["Ge", 0.2472, 0.2479, 0.0858], ["Si", 0.0052, 0.4984, 0.0921], ["Ge", 0.2504, 0.7487, 0.0911], ["Si", 0.5082, 0.9997, 0.0887], ["Ge", 0.7509, 0.2425, 0.0876], ["Si", 0.5022, 0.5035, 0.0889], ["Ge", 0.7422, 0.7489, 0.0897], ["Si", 0.115, 0.3818, 0.0417], ["Ge", 0.3883, 0.1213, 0.0413], ["Si", 0.1348, 0.8901, 0.0503], ["Ge", 0.374, 0.6259, 0.043], ["Si", 0.6305, 0.3793, 0.0458], ["Ge", 0.8814, 0.1252, 0.0347], ["Si", 0.6235, 0.872, 0.0412], ["Ge", 0.8808, 0.6238, 0.0495], ["Si", 0.9599, 0.3078, 0.9949], ["Ge", 0.2782, 0.9722, 0.996], ["Si", 0.0068, 0.7655, 0.0132], ["Ge", 0.2082, 0.5391, 0.996], ["Si", 0.4873, 0.2811, 0.0019], ["Ge", 0.788, 0.9468, 0.9911], ["Si", 0.4815, 0.7635, 0.9954], ["Ge", 0.7957, 0.4628, 0.003], ["O", 0.5611, 0.6884, 0.9607], ["O", 0.1175, 0.347, 0.6589], ["Ti", 0.0834, 0.739, 0.6732], ["N", 0.9831, 0.8577, 0.6488], ["O", 0.8894, 0.5306, 0.5533], ["O", 0.3771, 0.8739, 0.4723], ["Sc", 0.0636, 0.2052, 0.7861], ["Sc", 0.8596, 0.887, 0.5517], ["Sc", 0.6913, 0.3411, 0.6307], ["O", 0.7132, 0.9898, 0.9408], ["N", 0.2568, 0.5297, 0.9377], ["O", 0.2073, 0.05, 0.953], ["N", 0.993, 0.0446, 0.587], ["Sc", 0.8206, 0.1578, 0.8453], ["Ti", 0.4245, 0.5957, 0.7366], ["O", 0.9892, 0.3195, 0.9433], ["O", 0.7901, 0.2487, 0.5872], ["Sc", 0.4615, 0.8733, 0.8781], ["O", 0.9577, 0.279, 0.8368], ["Sc", 0.8991, 0.6409, 0.8426], ["N", 0.452, 0.6765, 0.7883], ["N", 0.2558, 0.5217, 0.8342], ["Sc", 0.5955, 0.1336, 0.9077], ["O", 0.6708, 0.0417, 0.8543], ["N", 0.3655, 0.8438, 0.9712], ["Sc", 0.5677, 0.6446, 0.6551], ["N", 0.7845, 0.4939, 0.8464], ["O", 0.0065, 0.3552, 0.7521], ["Sc", 0.9174, 0.5822, 0.6236], ["O", 0.6232, 0.5474, 0.5983], ["Ti", 0.2892, 0.6523, 0.6], ["O", 0.1738, 0.029, 0.6503], ["N", 0.1018, 0.7732, 0.8921], ["O", 0.1573, 0.8543, 0.8064], ["Ti", 0.4109, 0.1366, 0.7159], ["O", 0.4396, 0.7349, 0.7033], ["Sc", 0.1642, 0.4402, 0.8885], ["N", 0.7184, 0.2688, 0.7939], ["Sc", 0.7659, 0.8997, 0.8839], ["N", 0.5227, 0.5085, 0.8835], ["Ti", 0.0919, 0.9294, 0.607], ["N", 0.4303, 0.0423, 0.6677], ["Sc", 0.2144, 0.3634, 0.5385], ["O", 0.8906, 0.3765, 0.4687], ["Sc", 0.0379, 0.0117, 0.7049], ["O", 0.274, 0.5158, 0.7242], ["Sc", 0.9486, 0.348, 0.6867], ["N", 0.2969, 0.3046, 0.8853], ["O", 0.3883, 0.5488, 0.6329], ["Ti", 0.4269, 0.5592, 0.8339], ["Sc", 0.796, 0.822, 0.6611], ["O", 0.7589, 0.003, 0.6719], ["N", 0.6546, 0.9613, 0.7635], ["N", 0.1334, 0.8358, 0.7191], ["O", 0.1802, 0.7342, 0.4928], ["O", 0.7382, 0.2643, 0.8902], ["Sc", 0.4079, 0.9153, 0.5459], ["O", 0.0964, 0.6141, 0.6078], ["Ti", 0.8176, 0.9125, 0.7709], ["Sc", 0.8436, 0.1, 0.6218], ["Sc", 0.739, 0.6326, 0.5527], ["O", 0.8244, 0.7229, 0.8957], ["Sc", 0.6295, 0.3702, 0.7428], ["O", 0.5335, 0.2538, 0.9524], ["N", 0.0355, 0.8037, 0.5559], ["N", 0.9073, 0.8324, 0.8166], ["Sc", 0.8646, 0.403, 0.9005], ["O", 0.5456, 0.5129, 0.7064], ["Ti", 0.1212, 0.8802, 0.5174], ["Sc", 0.1075, 0.2013, 0.6163], ["Sc", 0.1536, 0.4758, 0.773], ["O", 0.5269, 0.5018, 0.5066], ["Sc", 0.2759, 0.1206, 0.9003], ["Sc", 0.6261, 0.3755, 0.8468], ["Sc", 0.4266, 0.1912, 0.6196], ["O", 0.9884, 0.9685, 0.4919], ["N", 0.7612, 0.7723, 0.5084], ["N", 0.0391, 0.6236, 0.7915], ["Sc", 0.5588, 0.1032, 0.8035], ["O", 0.1559, 0.0903, 0.7475], ["O", 0.1755, 0.0665, 0.8475], ["Sc", 0.472, 0.4796, 0.569], ["O", 0.561, 0.1834, 0.7343], ["Sc", 0.0468, 0.9271, 0.8574], ["Sc", 0.1975, 0.7023, 0.8397], ["Sc", 0.9747, 0.6932, 0.9308], ["Sc", 0.6531, 0.631, 0.9086], ["Sc", 0.6393, 0.1494, 0.5538], ["O", 0.8158, 0.7398, 0.5951], ["N", 0.9945, 0.5881, 0.6893], ["O", 0.4816, 0.0437, 0.582], ["O", 0.6147, 0.7914, 0.8764], ["Sc", 0.741, 0.1227, 0.7244], ["O", 0.529, 0.3168, 0.5823], ["O", 0.3697, 0.9612, 0.7399], ["N", 0.475, 0.4211, 0.7984], ["O", 0.999, 0.5361, 0.8897], ["O", 0.3457, 0.7341, 0.8764], ["N", 0.873, 0.7907, 0.7301], ["Ti", 0.8552, 0.6205, 0.7197], ["O", 0.8601, 0.4211, 0.6361], ["O", 0.7333, 0.9985, 0.5801], ["Sc", 0.5899, 0.9906, 0.636], ["O", 0.7483, 0.2958, 0.6959], ["O", 0.9058, 0.0212, 0.8761], ["Ti", 0.0291, 0.7801, 0.7705], ["N", 0.1025, 0.6733, 0.9827], ["O", 0.9647, 0.1682, 0.6671], ["O", 0.5127, 0.228, 0.8533], ["N", 0.7421, 0.2245, 0.5072], ["O", 0.2266, 0.7823, 0.639], ["O", 0.0848, 0.4815, 0.4945], ["O", 0.4023, 0.751, 0.5743], ["O", 0.3744, 0.2739, 0.6811], ["O", 0.4397, 0.9414, 0.8181], ["Sc", 0.2487, 0.7262, 0.934], ["O", 0.2745, 0.2658, 0.593], ["Ti", 0.3604, 0.3045, 0.8235], ["Sc", 0.3028, 0.9008, 0.6825], ["O", 0.2064, 0.3127, 0.7951], ["O", 0.6212, 0.1722, 0.6335], ["Sc", 0.41, 0.4087, 0.9269], ["O", 0.7751, 0.5077, 0.946], ["N", 0.3403, 0.3446, 0.4815], ["O", 0.052, 0.2984, 0.5605], ["O", 0.7572, 0.6387, 0.6715], ["O", 0.387, 0.3827, 0.9926], ["O", 0.5308, 0.0183, 0.5016], ["Sc", 0.2679, 0.0064, 0.7926], ["Sc", 0.5009, 0.8503, 0.7638], ["N", 0.2678, 0.533, 0.5566], ["N", 0.9061, 0.8334, 0.9779], ["N", 0.9022, 0.0582, 0.7576], ["O", 0.1433, 0.141, 0.4667], ["Sc", 0.0849, 0.6143, 0.5414], ["O", 0.7777, 0.4946, 0.7483], ["O", 0.6137, 0.8144, 0.645], ["Sc", 0.886, 0.3363, 0.5407], ["Sc", 0.8579, 0.3932, 0.7955], ["Sc", 0.2754, 0.4168, 0.6671], ["O", 0.3807, 0.1615, 0.7871], ["O", 0.4378, 0.0385, 0.9046], ["O", 0.2315, 0.9489, 0.5546]]}, "structure_after_r2scan": {"lattice_angstrom": [[11.106, 0.0, 0.0], [0.0, 11.106, 0.0], [0.0, 0.0, 30.748]], "sites_fractional": [["Si", 0.0346, 0.0453, 0.4495], ["Ge", 0.251, 0.2496, 0.4423], ["Si", 0.9935, 0.4616, 0.4522], ["Ge", 0.2608, 0.7688, 0.4461], ["Si", 0.4788, 0.9719, 0.4555], ["Ge", 0.7572, 0.2655, 0.4541], ["Si", 0.4474, 0.4422, 0.4664], ["Ge", 0.7548, 0.7582, 0.4518], ["Si", 0.1182, 0.37, 0.4004], ["Ge", 0.3879, 0.1164, 0.4062], ["Si", 0.1246, 0.89, 0.404], ["Ge", 0.3803, 0.6073, 0.4135], ["Si", 0.6053, 0.3727, 0.4128], ["Ge", 0.8765, 0.1317, 0.407], ["Si", 0.6158, 0.8707, 0.4078], ["Ge", 0.8885, 0.6217, 0.4113], ["Si", 0.9978, 0.246, 0.3585], ["Ge", 0.2525, 0.0045, 0.3592], ["Si", 0.0039, 0.7518, 0.3626], ["Ge", 0.2475, 0.5032, 0.3614], ["Si", 0.5054, 0.2486, 0.3619], ["Ge", 0.746, 0.9991, 0.3631], ["Si", 0.498, 0.7407, 0.3633], ["Ge", 0.7414, 0.5002, 0.3657], ["Si", 0.1223, 0.125, 0.3161], ["Ge", 0.3778, 0.375, 0.3161], ["Si", 0.1223, 0.625, 0.3161], ["Ge", 0.3778, 0.875, 0.3161], ["Si", 0.6223, 0.125, 0.3161], ["Ge", 0.8778, 0.375, 0.3161], ["Si", 0.6223, 0.625, 0.3161], ["Ge", 0.8778, 0.875, 0.3161], ["Si", 0.0027, 0.0, 0.2709], ["Ge", 0.2472, 0.25, 0.2709], ["Si", 0.0027, 0.5, 0.2709], ["Ge", 0.2472, 0.75, 0.2709], ["Si", 0.5027, 0.0, 0.2709], ["Ge", 0.7472, 0.25, 0.2709], ["Si", 0.5027, 0.5, 0.2709], ["Ge", 0.7472, 0.75, 0.2709], ["Si", 0.1223, 0.375, 0.2257], ["Ge", 0.3778, 0.125, 0.2257], ["Si", 0.1223, 0.875, 0.2257], ["Ge", 0.3778, 0.625, 0.2257], ["Si", 0.6223, 0.375, 0.2257], ["Ge", 0.8778, 0.125, 0.2257], ["Si", 0.6223, 0.875, 0.2257], ["Ge", 0.8778, 0.625, 0.2257], ["Si", 0.0027, 0.25, 0.1806], ["Ge", 0.2472, 0.0, 0.1806], ["Si", 0.0027, 0.75, 0.1806], ["Ge", 0.2472, 0.5, 0.1806], ["Si", 0.5027, 0.25, 0.1806], ["Ge", 0.7472, 0.0, 0.1806], ["Si", 0.5027, 0.75, 0.1806], ["Ge", 0.7472, 0.5, 0.1806], ["Si", 0.1223, 0.125, 0.1354], ["Ge", 0.3778, 0.375, 0.1354], ["Si", 0.1223, 0.625, 0.1354], ["Ge", 0.3778, 0.875, 0.1354], ["Si", 0.6223, 0.125, 0.1354], ["Ge", 0.8778, 0.375, 0.1354], ["Si", 0.6223, 0.625, 0.1354], ["Ge", 0.8778, 0.875, 0.1354], ["Si", 0.0003, 0.0103, 0.0888], ["Ge", 0.2478, 0.2467, 0.0866], ["Si", 0.006, 0.4982, 0.0921], ["Ge", 0.2514, 0.7469, 0.0915], ["Si", 0.5073, 0.9993, 0.0889], ["Ge", 0.7522, 0.2411, 0.0877], ["Si", 0.5043, 0.501, 0.0892], ["Ge", 0.7415, 0.7496, 0.0904], ["Si", 0.117, 0.3794, 0.0426], ["Ge", 0.386, 0.1206, 0.0418], ["Si", 0.1351, 0.8879, 0.0515], ["Ge", 0.3746, 0.6226, 0.0435], ["Si", 0.6316, 0.3771, 0.0455], ["Ge", 0.8827, 0.1254, 0.0338], ["Si", 0.6206, 0.8693, 0.042], ["Ge", 0.8762, 0.6215, 0.0502], ["Si", 0.9644, 0.3091, 0.9944], ["Ge", 0.2762, 0.9679, 0.997], ["Si", 0.0051, 0.7635, 0.0143], ["Ge", 0.2069, 0.5364, 0.997], ["Si", 0.4847, 0.2815, 0.003], ["Ge", 0.7847, 0.9446, 0.9924], ["Si", 0.4809, 0.7601, 0.9957], ["Ge", 0.7976, 0.46, 0.0025], ["O", 0.5597, 0.6835, 0.9617], ["O", 0.1009, 0.3499, 0.661], ["Ti", 0.0653, 0.7417, 0.6734], ["N", 0.9662, 0.8635, 0.6491], ["O", 0.8721, 0.5314, 0.554], ["O", 0.3689, 0.877, 0.4726], ["Sc", 0.0526, 0.2041, 0.7874], ["Sc", 0.8449, 0.887, 0.5537], ["Sc", 0.6763, 0.3402, 0.6327], ["O", 0.7078, 0.9841, 0.9424], ["N", 0.2524, 0.527, 0.9386], ["O", 0.201, 0.0405, 0.9538], ["N", 0.9799, 0.0502, 0.5872], ["Sc", 0.81, 0.1521, 0.8458], ["Ti", 0.4081, 0.5972, 0.7344], ["O", 0.9985, 0.3235, 0.9431], ["O", 0.7753, 0.2485, 0.5889], ["Sc", 0.456, 0.8692, 0.8781], ["O", 0.9444, 0.2774, 0.8386], ["Sc", 0.8932, 0.6372, 0.8436], ["N", 0.439, 0.6719, 0.7873], ["N", 0.2498, 0.5155, 0.8359], ["Sc", 0.588, 0.1288, 0.909], ["O", 0.6614, 0.0363, 0.8558], ["N", 0.362, 0.8383, 0.9735], ["Sc", 0.5534, 0.6475, 0.6546], ["N", 0.7761, 0.4906, 0.8478], ["O", 0.9951, 0.3543, 0.7537], ["Sc", 0.8992, 0.5837, 0.624], ["O", 0.6043, 0.5581, 0.5971], ["Ti", 0.2742, 0.6574, 0.6006], ["O", 0.1603, 0.0345, 0.6506], ["N", 0.092, 0.7657, 0.8938], ["O", 0.1478, 0.8502, 0.8076], ["Ti", 0.3967, 0.1356, 0.7174], ["O", 0.421, 0.7381, 0.7028], ["Sc", 0.1566, 0.4335, 0.8908], ["N", 0.707, 0.2621, 0.7945], ["Sc", 0.7591, 0.8951, 0.8851], ["N", 0.5159, 0.5054, 0.8841], ["Ti", 0.0776, 0.9354, 0.6079], ["N", 0.4158, 0.0421, 0.6687], ["Sc", 0.1996, 0.3701, 0.5397], ["O", 0.8815, 0.3779, 0.4693], ["Sc", 0.0269, 0.0164, 0.706], ["O", 0.2609, 0.5111, 0.7237], ["Sc", 0.9328, 0.3513, 0.6883], ["N", 0.2906, 0.3, 0.8877], ["O", 0.3735, 0.5536, 0.6329], ["Ti", 0.4195, 0.5529, 0.8331], ["Sc", 0.7818, 0.8264, 0.6632], ["O", 0.7437, 0.0064, 0.673], ["N", 0.6438, 0.9616, 0.7653], ["N", 0.1186, 0.8364, 0.7195], ["O", 0.1694, 0.7378, 0.4935], ["O", 0.7308, 0.2592, 0.8916], ["Sc", 0.3944, 0.921, 0.5462], ["O", 0.0775, 0.6174, 0.6079], ["Ti", 0.8068, 0.9119, 0.7724], ["Sc", 0.8318, 0.101, 0.6232], ["Sc", 0.7229, 0.6351, 0.5527], ["O", 0.8203, 0.7202, 0.8972], ["Sc", 0.612, 0.3701, 0.7444], ["O", 0.527, 0.2518, 0.9533], ["N", 0.0228, 0.8079, 0.5568], ["N", 0.8982, 0.8287, 0.8176], ["Sc", 0.8617, 0.3946, 0.8992], ["O", 0.5319, 0.514, 0.7061], ["Ti", 0.1091, 0.8828, 0.5179], ["Sc", 0.0937, 0.2063, 0.6183], ["Sc", 0.1461, 0.4723, 0.7742], ["O", 0.5144, 0.5051, 0.5073], ["Sc", 0.2705, 0.1148, 0.9017], ["Sc", 0.6166, 0.3702, 0.8489], ["Sc", 0.4141, 0.194, 0.6214], ["O", 0.9802, 0.9719, 0.4912], ["N", 0.7528, 0.7742, 0.5079], ["N", 0.0352, 0.6229, 0.7931], ["Sc", 0.5484, 0.102, 0.8048], ["O", 0.1466, 0.0902, 0.7488], ["O", 0.1686, 0.0599, 0.8498], ["Sc", 0.4565, 0.482, 0.5698], ["O", 0.5469, 0.1819, 0.7357], ["Sc", 0.0395, 0.9227, 0.8593], ["Sc", 0.1894, 0.6971, 0.8406], ["Sc", 0.9671, 0.6798, 0.9321], ["Sc", 0.65, 0.6262, 0.9082], ["Sc", 0.6273, 0.1515, 0.5551], ["O", 0.8002, 0.7421, 0.595], ["N", 0.9762, 0.5916, 0.6896], ["O", 0.4667, 0.0488, 0.5825], ["O", 0.6088, 0.7852, 0.8771], ["Sc", 0.7284, 0.124, 0.7267], ["O", 0.5178, 0.3212, 0.5843], ["O", 0.3579, 0.9595, 0.7407], ["N", 0.4682, 0.4129, 0.7995], ["O", 0.9934, 0.5309, 0.8892], ["O", 0.3364, 0.7342, 0.8776], ["N", 0.8558, 0.7888, 0.7311], ["Ti", 0.8357, 0.6207, 0.7197], ["O", 0.8443, 0.4218, 0.6367], ["O", 0.7193, 0.0006, 0.5814], ["Sc", 0.5756, 0.9924, 0.6368], ["O", 0.7339, 0.2946, 0.6968], ["O", 0.8977, 0.0173, 0.8769], ["Ti", 0.0196, 0.7779, 0.7718], ["N", 0.098, 0.6681, 0.9849], ["O", 0.9509, 0.1715, 0.6685], ["O", 0.5041, 0.2231, 0.8557], ["N", 0.7325, 0.2297, 0.5089], ["O", 0.2088, 0.7839, 0.6396], ["O", 0.0736, 0.4841, 0.4954], ["O", 0.3862, 0.7587, 0.5754], ["O", 0.3616, 0.2739, 0.6829], ["O", 0.43, 0.9379, 0.8187], ["Sc", 0.2426, 0.7229, 0.9346], ["O", 0.2628, 0.2845, 0.5979], ["Ti", 0.35, 0.3007, 0.8255], ["Sc", 0.2899, 0.8981, 0.6837], ["O", 0.1936, 0.3091, 0.7982], ["O", 0.6043, 0.174, 0.6351], ["Sc", 0.4052, 0.4066, 0.9279], ["O", 0.7807, 0.5081, 0.9461], ["N", 0.33, 0.3487, 0.4822], ["O", 0.0401, 0.3025, 0.5622], ["O", 0.7405, 0.6402, 0.6712], ["O", 0.3848, 0.3843, 0.9948], ["O", 0.5235, 0.0201, 0.5019], ["Sc", 0.2582, 0.0027, 0.7942], ["Sc", 0.4891, 0.8485, 0.7643], ["N", 0.2515, 0.5393, 0.5574], ["N", 0.9012, 0.8294, 0.9804], ["N", 0.8918, 0.0571, 0.759], ["O", 0.1371, 0.1424, 0.4665], ["Sc", 0.067, 0.6181, 0.5424], ["O", 0.7644, 0.4916, 0.7493], ["O", 0.5995, 0.8175, 0.6473], ["Sc", 0.8723, 0.3392, 0.5432], ["Sc", 0.845, 0.389, 0.7957], ["Sc", 0.2621, 0.4137, 0.6647], ["O", 0.3693, 0.1585, 0.7894], ["O", 0.4316, 0.0317, 0.9064], ["O", 0.2184, 0.9553, 0.5545]]}, "definitions": "The barrier for holes is the channel's valence edge less the insulator's, and that for electrons is the insulator's conduction edge less the channel's. By our own rule, the glass's valence edge passes over one filled level for every 20 anions, which in oxides usually puts it 0.2 to 0.7 eV under the highest, and with nitrogen can put it further. Its conduction edge passes over up to as many empty levels that are spread over fewer than ten atoms.", "run_times": ["r²SCAN and HSE06 on the channel's crystal in our DFT code (8 atoms): 40 s on 16 vCPUs (AMD EPYC).", "melt, quench and vibrations of the glass with PET-MAD, 6 runs (110 atoms): 1,039 to 2,743 s each on 4 vCPUs (AMD EPYC, Intel Xeon).", "r²SCAN relaxation of the glass in our DFT code, 6 runs (110 atoms): 439 to 828 s each on 16 vCPUs (Intel Xeon).", "levels of the glass in our DFT code, once with HSE06 and twice with dielectric-dependent PBE0, 6 runs (110 atoms): 447 to 686 s each on 16 vCPUs (AMD EPYC, Intel Xeon).", "melt and quench of the insulator on the channel with PET-MAD, 10 runs (231 atoms): 838 to 1,572 s each on 16 vCPUs (AMD EPYC, Intel Xeon).", "r²SCAN relaxation of the stack in our DFT code, 10 runs (231 atoms): 245 to 659 s each on 16 vCPUs (AMD EPYC, Intel Xeon)."]}